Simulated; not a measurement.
{"step": "N–H → bare N + H on a nearby anion", "site": "a dangling bond on N, backed by two Si", "place": "4.9 Å into the amorphous Si₃N₄ from interface 1, Si₃N₄ under SiO₂", "stack": "SiO₂ on Si₃N₄", "series": ["H that leaves one passivated site, to end on a nearby anion (at H79, a dangling bond on N, backed by two Si) in a stack of SiO₂ on Si₃N₄, by the charge", "the step X–H → bare X + H on a nearby anion (X is the site's own atom), at the dangling bonds in a stack of SiO₂ on Si₃N₄"], "model": "The clean cell has 264 atoms and is 11.3 × 11.3 Å in the plane. It repeats 14 Å of amorphous Si₃N₄ and 12 Å of amorphous SiO₂, with no vacuum. The two glasses are one small, fully bonded network, of about 2.8 g/cm³ in the nitride and 2.3 in the oxide. 7% of the nitride's atoms are H, which its band edges and permittivity leave out. The cell is one of 48 networks that were annealed by switching bonds under a model of springs, with 11 H atoms on chosen sorts of site. The learned potential PET-MAD relaxed the lowest, and r²SCAN chose among eight for a low energy, a clean gap and a usual density. The cell was aged until 47 anneals and pushes with PET-MAD proposed nothing that r²SCAN put 0.01 eV lower. r²SCAN then relaxed its atoms and its period. A real interface has many local structures, and this is only one.", "method": "Plane-wave PAW DFT in our DFT code, with waves that fade out about a cutoff of 510 eV and end at 561, the one k-point (¼, ¼, ¼) and 0.01 eV of Gaussian smearing. A model of springs sketched routes for this step, with its possible partners and the sides from which they meet. A learned potential followed those, and proposed 3 routes. The meta-GGA r²SCAN took a single point at each one's top, and relaxed the ends of the lowest 2, with all atoms free in a fixed lattice. It ran a climbing-image nudged elastic band of five inner images on 2 of them, and the one with about the lowest top is given, with a preference for the named bonds and for low ends. The screened hybrid HSE06 then relaxed that route's ends and band again. The values in the double range-separated hybrid HISS are single points on HSE06's structures. The values in the GGA RPBE are single points on r²SCAN's structures. The periodic images of each stage's fitted dipole are removed by this study's own model of layered dielectrics. Every functional's start, top and end were solved with a search for lower electronic states. This is one step at one site of one model, and another mechanism can be lower. The energies have no vibrations, tunnelling or temperature.", "known_errors": "Against 10 measured activation energies of H₂'s reaction with dangling bonds and of the H's loss, with zero-point terms, HSE06 was 0.35 eV off on average (16% of their size). That missed our marks, but beat predicting no change between like cases. The others' mean misses were: HISS 0.36 eV (17%), r²SCAN 0.39 eV (18%). At the Si and Ge of a channel, its barriers counted from H₂ in the gas were on average 0.33 eV too low (21%), and its energies to free an H atom 0.48 eV too high (18%). Some of the measured barriers count from H₂ dissolved in the oxide, which could move that first error by 0.1 eV (6%) either way. Those are all in Si, SiGe, SiC or SiO₂, and no other material's, passivant's or step's energy was checked. In 162 cases drawn at random, a wider search from another seed found a top over 0.1 eV lower in r²SCAN for 11, by up to 1.05 eV (65% of its barrier). In 124 cases, VASP's r²SCAN barrier on the same structures differed by 0.01 eV on average (0.9%).", "conventions": "The reaction energy is the end's less the start's. Each is this route's own local minimum, with the reactants or the products side by side, and their lowest form can lie well under it. Atoms keep their numbers in the clean stack, but for added ones and the site's own H, which follow those, and z runs across the layers. Each near atom is given in one periodic image, so a bond may cross the cell's edge. An IAO charge is an atom's charge in our DFT code's intrinsic atomic orbitals.", "bonds_in_HSE06": {"broken": ["N78–H265"], "formed": ["N21–H265"]}, "barrier_eV": {"HSE06": 2.09, "HISS": 2.27, "r²SCAN": 2.08, "RPBE": 1.95}, "reverse_barrier_eV": {"HSE06": 0.37, "HISS": 0.44, "r²SCAN": 0.37, "RPBE": 0.32}, "reaction_energy_eV": {"HSE06": 1.72, "HISS": 1.83, "r²SCAN": 1.72, "RPBE": 1.62}, "agreement_of_the_functionals": {"spread_of_the_barrier": "0.32 eV, or 15% of HSE06's barrier", "all_give_the_reaction_energy_one_sign": true}, "paths": {"HSE06": {"distance_along_it_angstrom": [0.0, 0.3, 0.7, 1.11, 1.46, 1.86, 2.25], "uncorrected_energy_eV": [0.0, 0.03, 0.37, 1.34, 2.1, 1.81, 1.72], "lengths_angstrom": {"N21–H265": [2.55, 2.44, 2.07, 1.61, 1.23, 1.05, 1.03], "N78–H265": [1.01, 1.01, 1.02, 1.11, 1.45, 1.89, 2.16]}}, "r²SCAN": {"distance_along_it_angstrom": [0.0, 0.35, 0.69, 1.09, 1.46, 1.9, 2.29], "uncorrected_energy_eV": [0.0, 0.06, 0.38, 1.32, 2.09, 1.79, 1.72], "lengths_angstrom": {"N21–H265": [2.56, 2.41, 2.08, 1.63, 1.24, 1.05, 1.03], "N78–H265": [1.01, 1.01, 1.02, 1.11, 1.46, 1.94, 2.18]}}}, "hydrogen's_vibrations_in_r²SCAN": {"moving_atoms_with_all_others_held": ["H265"], "harmonic_modes_per_cm": {"start": [560, 1140, 3397], "top": ["1353i", 1254, 1768], "end": [1038, 1139, 3152]}, "zero_point_energy_to_add_eV": {"barrier": {"H": -0.129, "D": -0.091}, "reverse_barrier": {"H": -0.143, "D": -0.101}, "reaction_energy": {"H": 0.014, "D": 0.01}}}, "rates": {"about": "Estimates as (kT/h) exp(−barrier/kT), with any zero-point term above, and with no entropy or tunnelling. They are for atoms that already lie as at that end, so the supply of a reactant isn't in them. A barrier under 0.15 eV has none, nor has a path with no top between its ends, or an end that is held or that lies over a dip. The isotope ratio is from the harmonic partition functions of the modes above. An error of 0.1 eV is a factor of 18 at 125 °C, and of 6 at 400 °C.", "forward at 125 °C": {"log10_per_second": {"HSE06": -11.9, "HISS": -14.2, "r²SCAN": -11.8, "RPBE": -10.1}, "spread_in_decades": 4.1, "rate_over_that_with_D_for_every_moving_H": 3.4}, "forward at 400 °C": {"log10_per_second": {"HSE06": -1.5, "HISS": -2.9, "r²SCAN": -1.5, "RPBE": -0.5}, "spread_in_decades": 2.4, "rate_over_that_with_D_for_every_moving_H": 2.3}, "reverse at 125 °C": {"log10_per_second": {"HSE06": 10.0, "HISS": 9.2, "r²SCAN": 10.0, "RPBE": 10.7}, "spread_in_decades": 1.5, "rate_over_that_with_D_for_every_moving_H": 3.6}, "reverse at 400 °C": {"log10_per_second": {"HSE06": 11.4, "HISS": 10.9, "r²SCAN": 11.4, "RPBE": 11.8}, "spread_in_decades": 0.9, "rate_over_that_with_D_for_every_moving_H": 2.3}}, "electrons_in_HSE06": {"gap of amorphous Si₃N₄, eV": 4.44, "start": {"iao_charges": {"H265": 0.32, "N78": -1.06, "N21": -1.09}}, "top": {"iao_charges": {"H265": 0.34, "N78": -1.19, "N21": -0.99}, "localised orbitals over the valence edge of amorphous Si₃N₄": [{"eV": -0.52, "spin": "both", "filling": 1.0, "largest_shares": {"N78": 0.35, "N64": 0.06, "N5": 0.05}}]}, "end": {"iao_charges": {"H265": 0.36, "N78": -1.24, "N21": -0.92}, "localised orbitals over the valence edge of amorphous Si₃N₄": [{"eV": -0.29, "spin": "both", "filling": 1.0, "largest_shares": {"N78": 0.34, "N11": 0.08, "N30": 0.05}}, {"eV": 0.06, "spin": "both", "filling": 1.0, "largest_shares": {"N78": 0.35, "N30": 0.17, "N65": 0.07, "N43": 0.07}}]}}, "ends_in_HSE06": {"start": [{"atom": "H265", "bonds_angstrom": {"N78": 1.012}}, {"atom": "N78", "bonds_angstrom": {"H265": 1.012, "Si105": 1.694, "Si175": 1.698}, "bond_angles_degrees": [110.3, 110.4, 128.0]}, {"atom": "N21", "bonds_angstrom": {"Si150": 1.759, "Si96": 1.762, "Si105": 1.763}, "bond_angles_degrees": [107.6, 117.7, 134.7]}], "end": [{"atom": "H265", "bonds_angstrom": {"N21": 1.033}}, {"atom": "N78", "bonds_angstrom": {"Si105": 1.612, "Si175": 1.638}, "bond_angles_degrees": [123.2]}, {"atom": "N21", "bonds_angstrom": {"H265": 1.033, "Si150": 1.831, "Si96": 1.859, "Si105": 1.94}, "bond_angles_degrees": [88.7, 93.1, 106.0, 107.1, 114.4, 135.1]}]}, "near_atoms_in_HSE06_angstrom": {"start": {"H265": [-0.44, 0.73, 0.76], "N21": [0.35, -0.71, -1.2], "N78": [-0.81, 1.29, 0.0], "Si105": [0.08, 1.02, -1.42], "Si96": [-1.04, -1.71, -0.77], "N49": [-0.62, -2.4, 0.85], "Si150": [1.75, -1.76, -1.3], "N5": [-2.45, -1.17, 0.03], "Si175": [-1.41, 2.76, 0.59], "N4": [1.28, 2.3, -1.46], "N43": [-0.85, 1.41, -2.83], "N55": [3.21, -1.54, -0.34], "N68": [-1.85, 2.24, 2.18], "N15": [-2.05, -0.78, 2.86], "N31": [1.08, -3.38, -0.94], "Si161": [-2.78, 0.77, 2.5], "N52": [-1.54, -2.72, -2.17], "N11": [-3.43, 0.91, -1.48], "N74": [2.35, -1.54, -2.89], "N64": [-0.1, 3.89, 0.61], "Si163": [0.61, 3.88, -1.0], "N30": [-2.55, 3.44, -0.52], "H75": [1.7, -1.79, -3.65]}, "top, those over 0.1 Å from the start": {"H265": [0.0, 0.0, 0.0], "N21": [0.33, -0.66, -0.99], "Si105": [0.04, 1.15, -1.47], "Si175": [-1.34, 2.66, 0.58], "N74": [2.22, -1.42, -2.83], "H75": [1.61, -1.72, -3.6]}, "end, those over 0.1 Å from the start": {"H265": [0.44, -0.45, 0.01], "N21": [0.4, -0.7, -0.99], "Si105": [0.01, 1.16, -1.39], "N74": [2.26, -1.48, -2.88]}}, "other_routes_in_r²SCAN": ["Its top lies 0.16 eV over the given one's."], "run_times": ["r²SCAN relaxation in our DFT code (264 atoms): 37 s on 16 vCPUs (AMD EPYC).", "r²SCAN single point with a search for lower states in our DFT code, 4 runs (264 atoms): 89 to 247 s each on 16 vCPUs (AMD EPYC, AMD EPYC 9755).", "sketches of the reaction's routes from a model of springs: 5 s on 2 vCPUs (Intel Xeon).", "searches for saddles and their ends with a learned potential, and not DFT (264 atoms): 10 s on one shared H100.", "r²SCAN single point in our DFT code, 3 runs (264 atoms): 26 to 60 s each on 16 vCPUs (AMD EPYC).", "r²SCAN relaxation of a reaction's end in our DFT code, 4 runs (264 atoms): 105 to 130 s each on 16 vCPUs (AMD EPYC 9755, Intel Xeon).", "r²SCAN elastic band in our DFT code, 2 runs (264 atoms): 428 to 1,095 s each on 16 vCPUs (AMD EPYC, AMD EPYC 9755).", "HSE06 relaxation in our DFT code (264 atoms): 22 s on one H200.", "HSE06 single point with a search for lower states in our DFT code (264 atoms): 29 s on one H200.", "HSE06 relaxation of a reaction's end in our DFT code, 2 runs (264 atoms): 144 to 318 s each on 16 vCPUs (AMD EPYC, Intel Xeon).", "HSE06 elastic band in our DFT code (264 atoms): 3,565 s on 32 vCPUs (Intel Xeon).", "HSE06 single point with a search for lower states in our DFT code, 3 runs (264 atoms): 28 to 29 s each on one H100.", "HISS single point with a search for lower states in our DFT code, 3 runs (264 atoms): 41 to 43 s each on one H100.", "HISS single point with a search for lower states in our DFT code (264 atoms): 62 s on one H200.", "RPBE single point with a search for lower states in our DFT code, 4 runs (264 atoms): 52 to 147 s each on 16 vCPUs (AMD EPYC, AMD EPYC 9755, AMD EPYC 9R45).", "r²SCAN displacements of hydrogen in our DFT code, 3 runs (264 atoms): 156 to 303 s each on 16 vCPUs (AMD EPYC, Intel Xeon)."]}